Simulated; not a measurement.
{"material": "Fm-3m Al(111) on P6₃/mmc Pt₂B(0001)", "family": "joints between two conductors", "design": {"substrate": "Pt2B", "film": "Al", "fit": 1}, "method": "One abrupt interface between two stoichiometric slabs in vacuum, at 0 K, with the film strained to the substrate. Indices are on the axes of each space group's standard setting. Each crystal was relaxed beforehand in r²SCAN+rVV10 in VASP. The learned potential PET-MAD ranked its faces and endings, and with D3 chose the arrangement, and but for magnetic metals and some other magnets set the film's thinning and inner displacements and each slab's far face, which DFT holds as they are. r²SCAN+rVV10 in our DFT code (PAW, 480 eV, dipole correction) relaxed up to 6 Å on each side of the interface, and the same atoms of each slab alone, for up to three pairs of endings. The values are those of the pair with the highest work of separation less the cost of its two cuts, which is the potential's less what the bare slabs gain in DFT.", "check_against_measurements": {"summary": "The works were compared with published values for 30 pairs. The 6 pairs of solid elements, whose values rest on estimated surface energies, were 0.27 J/m² off (root mean square), but the 24 of a metal on a carbide, nitride or boride, mostly measured as liquid drops and then raised by 28% (the median by which the solid metals' calculated surface energies exceed their liquids' measured surface tensions), were 1.3 J/m² too high on average, and their differences hardly beat predicting none (1.15 against 1.26 J/m²). The work functions of 41 faces, nearly all of elements, were 0.31 eV off, and 0.11 eV too low on average. Works between other compounds, and the distance, are unchecked. About a fifth of the library was added after this comparison: most of its magnets, ordered alloys and semimetals, every crystal of over 24 atoms, and those with Pr, Nd or a noble gas.", "properties": {"work of separation": {"bar": "missed, with an error in a change of 1.18 J/m², against a bar of 0.45 and 1.44 for predicting no change", "least_change_taken_as_resolved": "1.45 J/m²"}, "contact potential": {"bar": "missed, with an error in a change of 0.41 eV, against a bar of 0.30 and 0.82 for predicting no change", "least_change_taken_as_resolved": "0.45 eV"}}}, "warnings": ["Nothing tests how far the two crystals would react in time, or whether this interface could be grown. Other faces, endings or oxygen contents can give very different values."], "substrate": {"formula": "Pt2B", "space_group": "P6_3/mmc", "lattice_lengths_A": [2.923, 2.923, 10.326], "face": "(0001)", "cells_in_the_ending": 1, "outer_planes_before_relaxing": "Pt, B at 1.4 Å, Pt at 2.8 Å", "on_the_relaxed_bare_face": "each element's outermost atom lies at a depth of 0.0 Å for Pt and 1.4 Å for B", "bare_work_function_eV": 5.43}, "film": {"formula": "Al", "space_group": "Fm-3m", "lattice_lengths_A": [3.978, 3.978, 3.978], "face": "(111)", "cells_in_the_ending": 1, "outer_planes_before_relaxing": "Al, Al at 2.3 Å", "note": "The lattice lengths are the unstrained crystal's, and the bare levels the strained film's.", "bare_work_function_eV": 4.12}, "fit": "13 cells of Al(111) on 12 of Pt₂B(0001), with [13-4] along [1-100], in 88.8 Å² and 186 atoms; the film is strained by −0.1% and −0.1% in the plane and +0.2% along its normal", "values": {"work_of_separation_J_per_m2": 3.87, "shortest_distance_across_A": 2.45, "contact_potential_eV": -1.3}, "standard_errors": {}, "definitions": {"work_of_separation_J_per_m2": "The energy to part the interface into two relaxed slabs, with the film still strained.", "shortest_distance_across_A": "The shortest distance between an atom of the substrate and one of the film.", "contact_potential_eV": "The film's work function less the substrate's, on the bare faces that join."}, "search": ["the learned potential PET-MAD, with D3's dispersion, relaxed 32 placings, and has a work of separation of 3.73 J/m² for this one", "Pt₂B ends, before relaxing and in one cell of its face, in Pt, B at 1.4 Å, Pt at 2.8 Å"], "other_endings": [], "bonding": "shortest distance across 2.45 Å (Al–Pt, the film's atom first); contacts within 1.17 times their covalent radii and 0.7 Å of both atoms' shortest: Al–Pt 30.4 per nm² at 2.45–2.94 Å", "structure": {"cell_A": [[0.0, 10.127, 0.0], [-8.77, -5.063, 0.0], [0.0, 0.0, 40.32]], "symbols": "Pt B Pt Pt B Pt Pt B Pt Pt B Pt Pt B Pt Pt B Pt Pt B Pt Pt B Pt Pt B Pt Pt B Pt Pt B Pt Pt B Pt Pt B Pt Pt B Pt Pt B Pt Pt B Pt Pt B Pt Pt B Pt Pt B Pt Pt B Pt Pt B Pt Pt B Pt Pt B Pt Pt B Pt Pt B Pt Pt B Pt Pt B Pt Pt B Pt Pt B Pt Pt B Pt Pt B Pt Pt B Pt Pt B Pt Pt B Pt Pt B Pt Pt B Pt Al Al Al Al Al Al Al Al Al Al Al Al Al Al Al Al Al Al Al Al Al Al Al Al Al Al Al Al Al Al Al Al Al Al Al Al Al Al Al Al Al Al Al Al Al Al Al Al Al Al Al Al Al Al Al Al Al Al Al Al Al Al Al Al Al Al Al Al Al Al Al Al Al Al Al Al Al Al", "substrate_atoms": 108, "positions_from_the_learned_potential_A": [[-7.31, -0.85, 6.77], [-5.84, -1.69, 8.11], [-7.3, -0.84, 9.57], [-5.85, -1.69, 11.94], [-7.31, -0.84, 13.33], [-5.85, -1.69, 14.71], [-7.26, -0.83, 17.06], [-5.78, -1.66, 18.4], [-7.22, -0.79, 19.85], [-4.38, -0.85, 6.77], [-2.92, 8.44, 8.11], [-4.38, -0.84, 9.57], [-2.92, -1.69, 11.94], [-4.38, -0.84, 13.33], [-2.92, -1.69, 14.71], [-4.34, -0.82, 17.1], [-2.91, 8.38, 18.4], [-4.26, -0.82, 19.92], [-5.84, 1.68, 6.77], [-4.38, 0.84, 8.11], [-5.84, 1.69, 9.57], [-4.38, 0.84, 11.94], [-5.85, 1.69, 13.33], [-4.38, 0.84, 14.71], [-5.82, 1.72, 17.04], [-4.37, 0.87, 18.42], [-5.8, 1.73, 19.81], [-7.31, 4.21, 6.77], [-5.84, 3.37, 8.11], [-7.3, 4.22, 9.57], [-5.85, 3.38, 11.94], [-7.31, 4.22, 13.33], [-5.85, 3.38, 14.71], [-7.34, 4.23, 17.05], [-5.89, 3.41, 18.39], [-7.37, 4.25, 19.82], [-2.92, 1.68, 6.77], [-1.46, 0.84, 8.11], [-2.92, 1.69, 9.57], [-1.46, 0.84, 11.94], [-2.92, 1.69, 13.33], [-1.46, 0.84, 14.71], [-2.91, 1.72, 17.12], [-1.48, 0.8, 18.43], [-2.91, 1.74, 19.93], [-4.38, 4.21, 6.77], [-2.92, 3.37, 8.11], [-4.38, 4.22, 9.57], [-2.92, 3.38, 11.94], [-4.38, 4.22, 13.33], [-2.92, 3.38, 14.71], [-4.4, 4.23, 17.07], [-2.94, 3.44, 18.43], [-4.48, 4.25, 19.86], [-5.84, 6.75, 6.77], [-4.38, 5.91, 8.11], [-5.84, -3.37, 9.57], [-4.38, 5.91, 11.94], [-5.85, 6.75, 13.33], [-4.38, 5.91, 14.71], [-5.86, -3.36, 17.1], [-4.41, 5.93, 18.4], [-5.88, -3.29, 19.92], [-8.77, -3.38, 6.77], [-7.3, 5.91, 8.11], [-8.77, -3.37, 9.57], [-7.31, -4.22, 11.94], [-0.0, 1.69, 13.33], [-7.31, -4.22, 14.71], [-0.01, 1.68, 17.11], [-7.3, 5.91, 18.41], [-0.02, 1.69, 19.92], [-1.46, 4.21, 6.77], [-8.76, -1.69, 8.11], [-1.46, 4.22, 9.57], [-0.0, 3.38, 11.94], [-1.46, 4.22, 13.33], [-0.0, 3.38, 14.71], [-1.43, 4.19, 17.11], [-8.69, -1.69, 18.43], [-1.42, 4.17, 19.91], [-2.92, 6.75, 6.77], [-1.46, 5.91, 8.11], [-2.92, 6.75, 9.57], [-1.46, 5.91, 11.94], [-2.92, 6.75, 13.33], [-1.46, 5.91, 14.71], [-2.91, 6.71, 17.1], [-1.44, 5.88, 18.41], [-2.93, 6.64, 19.92], [-8.77, 1.68, 6.77], [-7.3, 0.84, 8.11], [-8.77, 1.69, 9.57], [-7.31, 0.84, 11.94], [-0.0, 6.75, 13.33], [-7.31, 0.84, 14.71], [-8.75, 1.65, 17.04], [-7.25, 0.87, 18.39], [-8.75, 1.63, 19.81], [-1.46, 9.28, 6.77], [-8.76, 3.37, 8.11], [-1.46, -0.84, 9.57], [-8.77, 3.38, 11.94], [-1.46, 9.28, 13.33], [-8.77, 3.38, 14.71], [-1.46, 9.26, 17.07], [-8.77, 3.31, 18.39], [-1.44, 9.2, 19.85], [-7.24, 2.49, 33.55], [-5.66, 2.88, 31.23], [-6.79, 4.05, 28.93], [-7.24, 2.49, 26.63], [-5.63, 2.87, 24.38], [-6.68, 3.99, 22.17], [-0.49, 5.61, 33.55], [-7.68, 0.93, 31.23], [-0.04, 7.17, 28.93], [-0.49, 5.61, 26.63], [-7.71, 0.92, 24.4], [-0.03, 7.25, 22.21], [-6.57, -0.24, 33.55], [-4.99, 0.16, 31.23], [-6.11, 1.33, 28.93], [-6.56, -0.23, 26.63], [-5.0, 0.12, 24.34], [-6.19, 1.26, 22.2], [-2.52, 3.66, 33.55], [-0.94, 4.05, 31.23], [-2.06, 5.22, 28.93], [-2.51, 3.66, 26.63], [-0.95, 4.04, 24.34], [-2.05, 5.33, 22.06], [-8.59, -2.18, 33.55], [-7.01, -1.79, 31.23], [-8.14, -0.62, 28.93], [-8.59, -2.18, 26.63], [-7.03, -1.82, 24.3], [-8.24, -0.58, 22.1], [-5.89, -2.96, 33.55], [-4.31, 7.56, 31.23], [-5.44, -1.4, 28.93], [-5.89, -2.96, 26.63], [-4.32, 7.56, 24.26], [-5.56, -1.46, 21.98], [-4.54, 1.71, 33.55], [-2.96, 2.1, 31.23], [-4.09, 3.27, 28.93], [-4.54, 1.72, 26.63], [-2.95, 2.1, 24.34], [-4.06, 3.17, 22.07], [-1.84, 0.93, 33.55], [-0.26, 1.32, 31.23], [-1.39, 2.49, 28.93], [-1.84, 0.94, 26.63], [-0.27, 1.33, 24.33], [-1.39, 2.5, 22.02], [-7.91, 5.22, 33.55], [-6.34, 5.61, 31.23], [-7.46, -3.35, 28.93], [-7.91, 5.22, 26.63], [-6.3, 5.61, 24.33], [-7.4, -3.42, 22.05], [-5.22, 4.44, 33.55], [-3.64, 4.83, 31.23], [-4.76, 6.0, 28.93], [-5.21, 4.44, 26.63], [-3.62, 4.83, 24.3], [-4.67, 5.94, 21.97], [-3.87, -1.01, 33.55], [-2.29, -0.62, 31.23], [-3.41, 0.55, 28.93], [-3.86, -1.01, 26.63], [-2.3, -0.6, 24.3], [-3.49, 0.51, 22.07], [-1.17, 8.33, 33.55], [-8.36, 3.66, 31.23], [-0.71, -0.23, 28.93], [-1.16, 8.34, 26.63], [-8.35, 3.69, 24.39], [-0.61, -0.18, 22.07], [-3.19, 6.39, 33.55], [-1.61, 6.78, 31.23], [-2.74, 7.95, 28.93], [-3.19, 6.39, 26.63], [-1.64, 6.81, 24.34], [-2.73, 8.07, 21.98]], "relaxed_positions_A": [[-7.31, -0.85, 6.77], [-5.84, -1.69, 8.11], [-7.3, -0.84, 9.57], [-5.85, -1.69, 11.94], [-7.31, -0.84, 13.33], [-5.85, -1.69, 14.71], [-7.26, -0.83, 17.1], [-5.78, -1.66, 18.37], [-7.21, -0.81, 19.85], [-4.38, -0.85, 6.77], [-2.92, 8.44, 8.11], [-4.38, -0.84, 9.57], [-2.92, -1.69, 11.94], [-4.38, -0.84, 13.33], [-2.92, -1.69, 14.71], [-4.33, -0.81, 17.12], [-2.91, 8.39, 18.37], [-4.27, -0.82, 19.9], [-5.84, 1.68, 6.77], [-4.38, 0.84, 8.11], [-5.84, 1.69, 9.57], [-4.38, 0.84, 11.94], [-5.85, 1.69, 13.33], [-4.38, 0.84, 14.71], [-5.81, 1.72, 17.07], [-4.37, 0.88, 18.4], [-5.8, 1.73, 19.82], [-7.31, 4.21, 6.77], [-5.84, 3.37, 8.11], [-7.3, 4.22, 9.57], [-5.85, 3.38, 11.94], [-7.31, 4.22, 13.33], [-5.85, 3.38, 14.71], [-7.34, 4.21, 17.07], [-5.88, 3.41, 18.39], [-7.36, 4.24, 19.83], [-2.92, 1.68, 6.77], [-1.46, 0.84, 8.11], [-2.92, 1.69, 9.57], [-1.46, 0.84, 11.94], [-2.92, 1.69, 13.33], [-1.46, 0.84, 14.71], [-2.88, 1.72, 17.13], [-1.46, 0.81, 18.42], [-2.9, 1.73, 19.91], [-4.38, 4.21, 6.77], [-2.92, 3.37, 8.11], [-4.38, 4.22, 9.57], [-2.92, 3.38, 11.94], [-4.38, 4.22, 13.33], [-2.92, 3.38, 14.71], [-4.38, 4.22, 17.1], [-2.93, 3.42, 18.42], [-4.46, 4.26, 19.87], [-5.84, 6.75, 6.77], [-4.38, 5.91, 8.11], [-5.84, -3.37, 9.57], [-4.38, 5.91, 11.94], [-5.85, 6.75, 13.33], [-4.38, 5.91, 14.71], [-5.86, -3.36, 17.13], [-4.41, 5.92, 18.38], [-5.86, -3.3, 19.92], [-8.77, -3.38, 6.77], [-7.3, 5.91, 8.11], [-8.77, -3.37, 9.57], [-7.31, -4.22, 11.94], [0.0, 1.69, 13.33], [-7.31, -4.22, 14.71], [0.0, 1.68, 17.12], [-7.3, 5.9, 18.4], [-0.01, 1.68, 19.9], [-1.46, 4.21, 6.77], [-8.76, -1.69, 8.11], [-1.46, 4.22, 9.57], [0.0, 3.38, 11.94], [-1.46, 4.22, 13.33], [0.0, 3.38, 14.71], [-1.42, 4.18, 17.12], [-8.69, -1.69, 18.41], [-1.42, 4.17, 19.9], [-2.92, 6.75, 6.77], [-1.46, 5.91, 8.11], [-2.92, 6.75, 9.57], [-1.46, 5.91, 11.94], [-2.92, 6.75, 13.33], [-1.46, 5.91, 14.71], [-2.9, 6.71, 17.13], [-1.43, 5.88, 18.4], [-2.93, 6.65, 19.92], [-8.77, 1.68, 6.77], [-7.3, 0.84, 8.11], [-8.77, 1.69, 9.57], [-7.31, 0.84, 11.94], [0.0, 6.75, 13.33], [-7.31, 0.84, 14.71], [-8.75, 1.65, 17.07], [-7.25, 0.87, 18.39], [-8.75, 1.62, 19.82], [-1.46, 9.28, 6.77], [-8.76, 3.37, 8.11], [-1.46, -0.84, 9.57], [-8.77, 3.38, 11.94], [-1.46, 9.28, 13.33], [-8.77, 3.38, 14.71], [-1.45, 9.26, 17.09], [-8.77, 3.32, 18.39], [-1.45, 9.2, 19.85], [-7.21, 2.47, 33.53], [-5.64, 2.86, 31.21], [-6.76, 4.03, 28.91], [-7.21, 2.47, 26.61], [-5.63, 2.87, 24.36], [-6.68, 3.99, 22.17], [-0.47, 5.59, 33.53], [-7.66, 0.91, 31.21], [-0.02, 7.15, 28.91], [-0.46, 5.59, 26.61], [-7.7, 0.91, 24.38], [-0.02, 7.25, 22.21], [-6.54, -0.26, 33.53], [-4.96, 0.13, 31.21], [-6.09, 1.3, 28.91], [-6.54, -0.25, 26.61], [-4.99, 0.13, 24.33], [-6.19, 1.26, 22.19], [-2.49, 3.64, 33.53], [-0.91, 4.03, 31.21], [-2.04, 5.2, 28.91], [-2.49, 3.64, 26.61], [-0.94, 4.04, 24.32], [-2.08, 5.32, 22.04], [-8.56, -2.2, 33.53], [-6.98, -1.81, 31.21], [-8.11, -0.64, 28.91], [-8.56, -2.2, 26.61], [-7.02, -1.82, 24.3], [-8.25, -0.56, 22.08], [-5.87, -2.98, 33.53], [-4.29, 7.53, 31.21], [-5.41, -1.42, 28.91], [-5.86, -2.98, 26.61], [-4.31, 7.56, 24.25], [-5.55, -1.44, 21.97], [-4.52, 1.69, 33.53], [-2.94, 2.08, 31.21], [-4.06, 3.25, 28.91], [-4.51, 1.69, 26.61], [-2.94, 2.11, 24.31], [-4.08, 3.14, 22.05], [-1.82, 0.91, 33.53], [-0.24, 1.3, 31.21], [-1.36, 2.47, 28.91], [-1.81, 0.92, 26.61], [-0.26, 1.32, 24.31], [-1.39, 2.5, 21.99], [-7.89, 5.2, 33.53], [-6.31, 5.59, 31.21], [-7.44, -3.37, 28.91], [-7.89, 5.2, 26.61], [-6.31, 5.6, 24.31], [-7.39, -3.38, 22.03], [-5.19, 4.42, 33.53], [-3.61, 4.81, 31.21], [-4.74, 5.98, 28.91], [-5.19, 4.42, 26.61], [-3.61, 4.83, 24.29], [-4.68, 5.94, 21.97], [-3.84, -1.04, 33.53], [-2.26, -0.65, 31.21], [-3.39, 0.53, 28.91], [-3.84, -1.03, 26.61], [-2.28, -0.6, 24.28], [-3.47, 0.49, 22.04], [-1.14, 8.31, 33.53], [-8.33, 3.64, 31.21], [-0.69, -0.25, 28.91], [-1.14, 8.32, 26.61], [-8.34, 3.68, 24.36], [-0.58, -0.18, 22.04], [-3.17, 6.36, 33.53], [-1.59, 6.75, 31.21], [-2.71, 7.93, 28.91], [-3.16, 6.37, 26.61], [-1.62, 6.79, 24.33], [-2.71, 8.06, 21.97]], "largest_force_eV_per_A": 0.015}, "run_times": ["structure search with the learned potential PET-MAD and D3 (186 atoms): 209 s on 16 vCPUs (AMD EPYC).", "r²SCAN+rVV10 relaxation of a slab in our DFT code, 3 runs (78 to 186 atoms): 36 to 338 s each on 16 vCPUs (AMD EPYC, Intel Xeon).", "r²SCAN+rVV10 single point of a slab in our DFT code, 3 runs (78 to 186 atoms): 30 to 352 s each on 16 vCPUs (AMD EPYC)."]}